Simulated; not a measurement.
{"formula": "Ca9Mn2N8", "space_group": "Cm", "property": "orbital make-up of the electronic states", "method": {"name": "r²SCAN, with Löwdin's projections of the states", "program": "our DFT code", "known_error": "In our tests on 61 crystals, our DFT code and VASP agreed within 0.05 eV on a centre and 1 point on a share nine times in ten, but another choice of orbitals often changes a share by 10 to 60% of itself, and typically moves a centre by 0.1 eV, or by 0.3 for an early metal's d and 0.7 for a metal's p."}, "notes": ["Our DFT code projects the states on free atoms' orbitals, made orthogonal by Löwdin's method, and our own script averages over energy, so counts and shares are approximate.", "The remaining notes are on the crystal's structure and ground state.", "r²SCAN can choose the wrong magnetic order, or give one to a crystal that really has none."], "caution": "The crystal's structure or ground state is in some doubt; see the notes after the results.", "structure": {"cell": {"a": 17.818, "b": 4.921, "c": 7.843, "beta": 110.73}, "sites": [["Ca", "2a", 0, 0, 0], ["Ca", "2a", 0.0532, 0, 0.4375], ["Ca", "2a", 0.141, 0, 0.8742], ["Ca", "2a", 0.2818, 0, 0.6526], ["Ca", "2a", 0.4266, 0, 0.2174], ["Ca", "2a", 0.4965, 0, 0.6744], ["Ca", "2a", 0.6582, 0, 0.2593], ["Ca", "2a", 0.7978, 0, 0.002], ["Ca", "2a", 0.87, 0, 0.47], ["Mn", "2a", 0.2615, 0, 0.2329], ["Mn", "2a", 0.6601, 0, 0.6405], ["N", "2a", 0.1557, 0, 0.1989], ["N", "2a", 0.2835, 0, 0.0332], ["N", "2a", 0.3477, 0, 0.4405], ["N", "2a", 0.5732, 0, 0.4446], ["N", "2a", 0.6472, 0, 0.8379], ["N", "2a", 0.7521, 0, 0.616], ["N", "2a", 0.9319, 0, 0.1993], ["N", "2a", 0.9993, 0, 0.6981]], "relaxed_in": "r²SCAN", "starting_structure": "a calculated one from the Materials Project"}, "values": {"filled_shells": null, "shares_of_the_band_edges_percent": null}, "ground_state": {"method": "r²SCAN", "program": "our DFT code", "energy_above_hull_meV_per_atom": 84, "magnetic_order": "ferrimagnetic"}, "notes_on_the_results": {"notes": ["A run for this analysis departs from the ground state's: a moment differs by 0.50 μB and the gap between the same k-points is 0.49 eV in place of 0.11. So one of the two isn't converged, or they are in different states. For that reason its figures, which follow, don't count as the crystal's values. Filled states per atom, of the shells that this analysis covers, with their centre, and in brackets their mean energies around the 10% and the 90% mark: Mn 3d, 5.3 electrons at −3.05 eV (−4.99 to −0.43); N 2p, 4.6 electrons at −2.73 eV (−4.51 to −1.09). Energies are from the valence-band top, and states are counted down to −12 eV. A shell may have gaps between its marks, and a little weight in a distant band can pull either one far out.", "A run for this analysis departs from the ground state's: a moment differs by 0.50 μB and the gap between the same k-points is 0.49 eV in place of 0.11. So one of the two isn't converged, or they are in different states. For that reason its figures, which follow, don't count as the crystal's values. States within 0.3 eV of the valence-band top: 35% N 2p, 33% Mn 3d, 20% Ca 3d and 12% in other orbitals. The highest filled state itself is 42% Ca 3d, 21% N 2p, 8% Mn 3d and 29% in other orbitals. The d shell of Ca is wide enough to take in part of its neighbours' states, so its share can be too high. States within 0.3 eV of the conduction-band bottom: 35% Mn 3d, 28% N 2p, 23% Ca 3d and 14% in other orbitals. The lowest empty state itself is 49% Ca 3d, 11% Mn 3d, 11% N 2p and 29% in other orbitals. The analysis covers only Ca 3d, Mn 3d and N 2p, so any other shell, such as the s of Ca and Mn, counts among the other orbitals, however large its part. The other spin's edge lies 0.23 eV below the top and 0.51 eV above the bottom. The top and the bottom have opposite spins.", "The remaining notes are on the crystal's structure and ground state.", "The crystal's relaxation moved far from the starting structure.", "The crystal's relaxation began in space group C2/m with 19 atoms in the primitive cell, and didn't keep that symmetry.", "Against the structure on which the magnetic orders were first compared, the lowest one's relaxation strains the crystal by up to 1.2% and shifts atoms by up to 0.62 Å.", "Calculated moments can open a gap as narrow as this crystal's in one that is really a metal, as r²SCAN's do in TaSe₂, though a real gap may also be wider."]}, "run_times": {"this_property": ["Our DFT code, r²SCAN single point with density of states, 4 runs (19 atoms, 1,152-point k-mesh for the density of states, spin-polarised): from 4.6 min (144 k-points) to 9.4 min (486 k-points) on 16 vCPUs (AMD EPYC), summing to 28 min.", "Of these, the runs added for the analysis of the shells (methods run: r²SCAN) used 3.8 vCPU-hours.", "Of these, the runs added for the analysis of the band edges (methods run: r²SCAN) used 3.6 vCPU-hours.", "A calculation may also rest on runs that weren't added for it."]}}